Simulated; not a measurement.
{"formula": "Ac2VN3", "space_group": "C2/c", "property": "relaxed structure and formation energy", "method": {"name": "r²SCAN", "program": "dft", "known_error": "On magnetic metals in our tests, it missed measured formation enthalpies by 0.08 eV per atom and volumes by 2% on average."}, "notes": ["A learned potential took the relaxation's first steps, and DFT finished it. No distortion of lower symmetry was looked for, except any that an order of spins or orbitals brings, so the crystal may be unstable against one.", "The values with spin–orbit coupling rest on a further run, with no atom moved and the spins started along c. All the others leave it out.", "The hull is built from a list of measured and predicted phases of these elements, in the same method. Most of those were relaxed by a learned potential and then loosely by DFT, which in a few left the potential's cell as it was.", "In our tests the cohesive energies of 22 transition metals missed by 0.4 eV per atom on average, and a compound carries its elements' errors in proportion.", "The states at the Fermi level are averaged over about 0.1 eV.", "A label such as Ac1 counts that element's sites, in the structure's order.", "The formation energy is relative to fcc Ac, bcc V and N₂ molecules.", "Our list of phases has no other structure of this formula, so none was compared.", "Actinium has no stable isotope, so this crystal is radioactive.", "r²SCAN can give a metal moments that are too large, or that the real one lacks, and can choose the wrong order."], "caution": "Some of these results are doubtful; see the notes after them.", "values": {"formation_energy_eV_per_atom": -1.346, "energy_above_hull_meV_per_atom": 0, "cohesive_energy_eV_per_atom": 5.69, "band_gap_eV": 0.0, "states_at_fermi_level_per_eV_per_atom": 0.45, "unenhanced_sommerfeld_coefficient_mJ_per_K2_per_mol_of_atoms": 1.05, "density_g_per_cm3": 9.05, "volume_Å3_per_atom": 16.73, "magnetic_order": "ferromagnetic", "kind_of_order_is_decided_in_this_method": false, "net_moment_μB_per_formula_unit": 0.72, "formation_energy_with_spin_orbit_eV_per_atom": -1.343, "band_gap_with_spin_orbit_eV": 0.0, "states_at_fermi_level_with_spin_orbit_per_eV_per_atom": 0.45, "dimensions_of_bonding": 3, "is_polar": false, "nearest_neighbours_Å": {"V–N": 1.85, "Ac–N": 2.68}, "neighbours": {"Ac1": "7 N at 2.69 to 3.01 Å, 4 V at 3.22 to 3.65 Å and 9 Ac at 3.48 to 4.15 Å", "Ac2": "7 N at 2.68 to 2.97 Å, 4 V at 3.30 to 3.45 Å and 9 Ac at 3.64 to 4.20 Å", "V": "4 N at 1.85 to 1.98 Å, 1 V at 3.06 Å and 8 Ac at 3.22 to 3.65 Å", "N1": "2 V at 1.98 Å (101° apart) and 4 Ac at 2.76 Å", "N2": "2 V at 1.89 Å (178° apart) and 4 Ac (2 at 2.80 and 2 at 2.90 Å)", "N3 and N4": "1 V at 1.85 to 1.91 Å and 5 Ac at 2.68 to 3.01 Å"}, "lowest_mixture_of_other_formulas": [{"formula": "Ac3V2N6", "space_group": "I4/mmm", "share_of_atoms": 0.458, "formation_energy_eV_per_atom": -1.418, "structure_is_by_analogy": true}, {"formula": "AcN", "space_group": "P6_3mc", "share_of_atoms": 0.417, "formation_energy_eV_per_atom": -1.291, "structure_is_from": "the Materials Project"}, {"formula": "V2N", "space_group": "P-31m", "share_of_atoms": 0.125, "formation_energy_eV_per_atom": -1.094, "structure_is_from": "the Materials Project"}], "energy_above_that_mixture_meV_per_atom": -21}, "structure": {"cell": {"a": 5.624, "b": 11.4, "c": 12.546, "beta": 93.23}, "sites": [["Ac", "8f", 0.2261, 0.198, 0.3503], ["Ac", "8f", 0.236, 0.1092, 0.9285], ["V", "8f", 0.2203, 0.4965, 0.3271], ["N", "4e", 0, 0.3861, 0.25], ["N", "4e", 0, 0.994, 0.25], ["N", "8f", 0.1983, 0.341, 0.8632], ["N", "8f", 0.2369, 0.0885, 0.5477]], "relaxed_in": "r²SCAN", "before_relaxation": {"source": "a guess, made by putting other elements into another crystal's structure, and relaxing or resizing it with learned potentials", "space_group": "C2/c", "cell": {"a": 5.633, "b": 11.424, "c": 12.566, "beta": 92.99}, "sites": [["Ac", "8f", 0.2283, 0.1984, 0.3517], ["Ac", "8f", 0.2372, 0.1092, 0.9295], ["V", "8f", 0.2218, 0.4966, 0.3283], ["N", "4e", 0, 0.3935, 0.25], ["N", "4e", 0, 0.992, 0.25], ["N", "8f", 0.2017, 0.3406, 0.8615], ["N", "8f", 0.2402, 0.0871, 0.546]]}}, "notes_on_the_results": {"notes": ["Another state ties with parallel spins, which are shown by convention.", "Through its 7 N, Ac1 shares faces with 2 Ac, edges with 7 Ac and 3 V, and corners with 5 Ac and 3 V. Through its 7 N, Ac2 shares a face with 1 Ac, edges with 8 Ac and 4 V, and corners with 7 Ac and 1 V. Through its 4 N, V shares edges with 7 Ac, and corners with 4 Ac and 2 V (V–N–V 101 to 178°).", "The relaxed crystal is itself among the listed phases, one built by analogy with a form of Sr₂VN₃.", "The magnetic order is undecided, since the lowest states are too close to rank with confidence."]}, "run_times": {"relaxation_and_ground_state": ["The learned potential PET-OMat, first guess at the structure, which DFT may not use (24 atoms): 15 s on 4 vCPUs (AMD EPYC).", "r²SCAN single point (24 atoms, 24 k-points, spin-polarised): 2.2 min on 4 vCPUs (Intel Xeon).", "r²SCAN single point, 17 runs: from 32 s (24 atoms, 147 k-points, light settings) to 18 min (24 atoms, 147 k-points, spin-polarised, light settings) on 16 vCPUs (Intel Xeon), summing to 82 min.", "r²SCAN relaxation, 2 runs (spin-polarised): 15 min (48 atoms, 48 k-points, 9 steps) and 26 min (24 atoms, 120 k-points, 11 steps) on 16 vCPUs (Intel Xeon).", "r²SCAN single point with band energies (24 atoms, 240 k-points, bands at 187 k-points, spin-polarised): 8.6 min on 16 vCPUs (Intel Xeon).", "r²SCAN single point with density of states (24 atoms, 50 k-points, 400-point k-mesh for the density of states, spin-polarised): 2.0 min on 16 vCPUs (Intel Xeon).", "r²SCAN+SOC single point with density of states (24 atoms, 50 k-points, 400-point k-mesh for the density of states): 30 min on 16 vCPUs (Intel Xeon).", "Together these used 44 vCPU-hours."]}}